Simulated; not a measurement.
{"formula": "Mg14ZnAl", "space_group": "P4/mmm", "property": "relaxed structure and formation energy", "method": {"name": "r²SCAN", "program": "dft", "known_error": "On alloys and other crystals with few anions or none in our tests, it missed measured formation enthalpies by 0.05 eV per atom and volumes by 1.5% on average. Its competing phases and elements may have used any of our builds. Put on one zero, their energies agreed within 0.13 meV per atom in nine of ten, but about one magnetic run in fifty ended in another state."}, "notes": ["A learned potential took the relaxation's first steps, and DFT finished it. No distortion of lower symmetry was looked for, except any that an order of spins or orbitals brings, so the crystal may be unstable against one.", "The hull is built from a list of measured and predicted phases of these elements, in the same method. Most of those were relaxed by a learned potential and then loosely by DFT, which in a few left the potential's cell as it was.", "The states at the Fermi level are averaged over about 0.1 eV.", "A label such as Mg1 counts that element's sites, in the structure's order.", "The formation energy is relative to hcp Mg, hcp Zn and fcc Al."], "caution": "Some of these results are doubtful; see the notes after them.", "structure": {"cell": {"a": 6.254, "c": 8.782}, "sites": [["Mg", "1a", 0, 0, 0], ["Mg", "1c", 0.5, 0.5, 0], ["Mg", "2e", 0, 0.5, 0.5], ["Mg", "2f", 0, 0.5, 0], ["Mg", "8r", 0.2485, 0.2485, 0.2622], ["Zn", "1b", 0, 0, 0.5], ["Al", "1d", 0.5, 0.5, 0.5]], "relaxed_in": "r²SCAN", "before_relaxation": {"source": "a guess, made by putting other elements into a known structure and scaling its cell", "space_group": "P4/mmm", "cell": {"a": 6.421, "c": 8.482}, "sites": [["Mg", "1a", 0, 0, 0], ["Mg", "1c", 0.5, 0.5, 0], ["Mg", "2e", 0, 0.5, 0.5], ["Mg", "2f", 0, 0.5, 0], ["Mg", "8r", 0.2442, 0.2442, 0.2576], ["Zn", "1b", 0, 0, 0.5], ["Al", "1d", 0.5, 0.5, 0.5]]}}, "values": {"formation_energy_eV_per_atom": 0.014, "energy_above_hull_meV_per_atom": 33, "cohesive_energy_eV_per_atom": 1.8, "band_gap_eV": 0.0, "states_at_fermi_level_per_eV_per_atom": 0.36, "unenhanced_sommerfeld_coefficient_mJ_per_K2_per_mol_of_atoms": 0.84, "density_g_per_cm3": 2.09, "volume_Å3_per_atom": 21.46, "magnetic_order": "none", "dimensions_of_bonding": 3, "is_polar": false, "nearest_neighbours_Å": {"Mg–Zn": 3.03, "Mg–Mg": 3.04, "Mg–Al": 3.05}, "neighbours": {"Mg1, Mg2 and Mg4": "12 Mg at 3.13 to 3.20 Å [cuboctahedron]", "Mg3": "8 Mg at 3.04 Å, 2 Zn at 3.13 Å and 2 Al at 3.13 Å [cuboctahedron]", "Mg5": "1 Zn at 3.03 Å, 10 Mg at 3.04 to 3.20 Å and 1 Al at 3.05 Å [cuboctahedron]", "Zn": "12 Mg (8 at 3.03 and 4 at 3.13 Å) [cuboctahedron]", "Al": "12 Mg (8 at 3.05 and 4 at 3.13 Å) [cuboctahedron]"}, "lowest_mixture_of_other_formulas": [{"formula": "Mg", "share_of_atoms": 0.734}, {"formula": "Mg3Zn2Al", "space_group": "Fd-3m", "share_of_atoms": 0.188, "formation_energy_eV_per_atom": -0.094, "structure_is_by_analogy": true}, {"formula": "Mg3Al2", "space_group": "P4_132", "share_of_atoms": 0.078, "formation_energy_eV_per_atom": -0.018, "structure_is_from": "OQMD"}], "energy_above_that_mixture_meV_per_atom": 33}, "notes_on_the_results": {"notes": ["Another structure of this formula, one from the Materials Project in space group P-6m2, lies 1 meV per atom below the crystal, which counts as a tie, and has nearly the same volume.", "No moments survive from a start with parallel spins."]}, "run_times": {"relaxation_and_ground_state": ["The learned potential PET-MAD, first guess at the structure, which DFT may not use (16 atoms): 8 s on 4 vCPUs (Intel Xeon).", "r²SCAN single point, 3 runs (16 atoms): from 12 s (96 k-points, light settings) to 26 s (96 k-points, spin-polarised, light settings) on 4 vCPUs (Intel Xeon), summing to 63 s.", "r²SCAN single point (16 atoms, 640 k-points): 9 s on 16 vCPUs (Intel Xeon).", "r²SCAN relaxation (16 atoms, 108 k-points, 4 steps): 10 s on 16 vCPUs (Intel Xeon).", "r²SCAN single point with band energies (16 atoms, 150 k-points, bands at 88 k-points): 11 s on 16 vCPUs (Intel Xeon).", "Together these used 13 vCPU-minutes."]}}